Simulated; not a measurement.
{"formula": "La2PdGa3", "space_group": "Fmmm", "property": "electric field gradients and quadrupole couplings", "method": {"name": "r²SCAN", "program": "our DFT code", "known_error": "In our tests on 74 crystals, 83 quadrupole couplings of various elements lay typically 10% from the measured ones, and within 25% four times in five, though small ones can be far off."}, "notes": ["The gradients are for atoms at rest. Vzz is the tensor's principal value of largest size. A coupling is the size of eQVzz/h, for the isotope's tabulated quadrupole moment Q (Stone, IAEA, INDC(NDS)-0833, 2021). A site's number counts its element's sites in the structure's order.", "The gradient at Pd is what is left of large parts that cancel. In our repeats of gradients over 0.3 × 10²¹ V/m² that passed our other checks, our DFT code's and VASP's sizes differed by over a quarter at 3 of 36 sites of Pd and 12 of 55 of Pt."], "caution": "Some of these results are doubtful; see the notes after them.", "values": {"sites": {"La1": {"Vzz_1e21_V_per_m2": 2.83, "asymmetry": 0.71, "isotope": "139La", "quadrupole_coupling_size_MHz": 14.1, "highest_NQR_line_MHz": 2.86}, "La2": {"Vzz_1e21_V_per_m2": 1.0, "asymmetry": 0.79, "isotope": "139La", "quadrupole_coupling_size_MHz": 5.0, "highest_NQR_line_MHz": 1.0}, "Pd": {"Vzz_1e21_V_per_m2": 19.1, "asymmetry": 0.06, "isotope": "105Pd", "quadrupole_coupling_size_MHz": 304, "highest_NQR_line_MHz": 91.1}, "Ga1": {"Vzz_1e21_V_per_m2": 5.29, "asymmetry": 0.38, "Vzz_axis": "along a", "isotope": "69Ga", "quadrupole_coupling_size_MHz": 21.9, "highest_NQR_line_MHz": 11.2}, "Ga2": {"Vzz_1e21_V_per_m2": 6.02, "asymmetry": 0.41, "Vzz_axis": "along a", "isotope": "69Ga", "quadrupole_coupling_size_MHz": 24.9, "highest_NQR_line_MHz": 12.8}}}, "structure": {"cell": {"a": 8.233, "b": 8.889, "c": 15.409}, "sites": [["La", "8f", 0.25, 0.25, 0.25], ["La", "8g", 0.2316, 0, 0], ["Pd", "8i", 0, 0, 0.1675], ["Ga", "8i", 0, 0, 0.3356], ["Ga", "16m", 0, 0.2439, 0.4168]], "relaxed_in": "r²SCAN", "starting_structure": "a calculated one from the Alexandria database"}, "ground_state": {"method": "r²SCAN", "program": "our DFT code", "energy_above_hull_meV_per_atom": 38, "magnetic_order": "none"}, "notes_on_the_results": {"notes": ["By Löwdin's projections, Ga1's p orbital along the axis of Vzz holds 0.77 electrons, and the two across it 0.80 each on average; Ga2's p orbital along the axis of Vzz holds 0.73 electrons, and the two across it 0.80 each on average. These counts move charge from anions to cations, so they compare only between sites with like neighbours, and to about 0.03 electron. In our tests an imbalance of under 0.2 electron followed the gradient poorly.", "At La1, La2 and Pd, a coarser mesh of k-points may change the gradient by up to a quarter, or by 0.04 × 10²¹ V/m² where it is small."]}, "run_times": {"this_property": ["Our DFT code, r²SCAN single point with electric field gradients, 2 runs (12 atoms): 13 s (360 k-points) and 24 s (720 k-points) on 16 vCPUs (AMD EPYC).", "Our DFT code, r²SCAN single point (12 atoms, 360 k-points): 20 s on 16 vCPUs (AMD EPYC).", "Together these used 15 vCPU-minutes."]}}